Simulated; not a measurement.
{"formula": "V3Co", "space_group": "Pm-3n", "property": "vacancy", "of": {"defect": "V vacancy", "charge": 0}, "method": {"name": "r²SCAN supercell, relaxed in a fixed cell", "program": "dft", "known_error": "In 25 pure metals the vacancy's energy was 0.3 eV from the measured one on average and up to 1.1 eV off; no alloy or metallic compound was checked, and of magnetic compounds only two oxides, whose O vacancies were 0.3 and 0.9 eV too high."}, "notes": ["It is in a supercell of 72 atoms that repeats every 10.3 Å.", "In the compound the chemical potential of V is at most its element's, and wherever it is lower, the vacancy costs less by as much."], "values": {"formation_energy_with_its_atom_put_in_its_element_eV": 3.26, "the_same_with_no_atom_moved_eV": 3.54, "element_as": "bcc V (space group Im-3m)", "change_of_net_moment_muB": 0.0}, "structure": {"cell": {"a": 4.616}, "sites": [["V", "6c", 0.25, 0, 0.5], ["Co", "2a", 0, 0, 0]], "relaxed_in": "r²SCAN", "starting_structure": "a calculated one from the Materials Project"}, "ground_state": {"method": "r²SCAN", "program": "dft", "energy_above_hull_meV_per_atom": 0, "magnetic_order": "none"}, "notes_on_the_results": {"notes": ["Relaxing moves the nearest atoms: 2 V by 0.19 Å inwards on average; 4 Co by 0.03 Å outwards on average.", "A learned potential (PET-OMat) gave DFT its first guess, and found no other low minimum by pushing the atoms around this vacancy."]}, "run_times": {"this_property": ["The learned potential PET-OMat, relaxations of a supercell with a vacancy (71 atoms, 1 defect position): 27 s on 16 vCPUs (AMD EPYC).", "r²SCAN relaxation in a fixed cell, 2 runs (3×3×3 k-mesh): 12 min (72 atoms, 4 steps) and 17 min (71 atoms, 5 steps) on 16 vCPUs (AMD EPYC).", "r²SCAN single point, with its SCF unconverged, 2 runs (71 atoms, 3×3×3 k-mesh, spin-polarised): 38 to 48 min each on 16 vCPUs (AMD EPYC).", "r²SCAN single point, 3 runs (71 atoms): from 14 min (162 k-points) to 57 min (3×3×3 k-mesh, spin-polarised) on 32 vCPUs (AMD EPYC), summing to 2.1 h.", "r²SCAN single point, 2 runs (8 atoms): 18 s (1,458 k-points) and 54 s (243 k-points) on 4 vCPUs (AMD EPYC).", "r²SCAN single point (71 atoms, 3×3×3 k-mesh): 5.1 min on 16 vCPUs (AMD EPYC).", "Together these used 100 vCPU-hours.", "Its runs, timed or not, include those on the perfect crystal, but not any shared ones behind its element's energy."]}}